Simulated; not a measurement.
{"formula": "PtS2", "space_group": "P-3m1", "property": "point defect", "of": {"defect": "O on S's site"}, "method": {"name": "r²SCAN+rVV10 supercell at one k-point, searched from several starting structures in PBEsol, corrected for its size, and set against HSE06's band edges", "program": "VASP 6.6.1, with our DFT code for the band edges and the permittivity, and pydefect 0.10.1 for the correction"}, "notes": ["Charges from +2 to −2 were calculated, in a supercell of 54 atoms whose images lie 10.7 Å apart. There, at one mean-value k-point, away from Γ, VASP relaxed 16 defect structures with PBEsol, and then, with r²SCAN+rVV10, the best at each charge that the defect held. A relaxation stops, often at its first step in the second functional, once it is predicted to gain under 4 meV more in the first or 8 meV in the second, and that gain is counted. One that runs out of steps may have up to 50 meV left. The size correction (after Kumagai and Oba) uses a static permittivity of 9.8 to 19.3 by axis.", "O₂ is taken as no richer than at 1000 K and 1 bar, and all else is at 0 K."], "caution": "Some of these results are doubtful; see the notes after them.", "structure": {"cell": {"a": 3.552, "c": 5.128}, "sites": [["Pt", "1a", 0, 0, 0], ["S", "2d", "1/3", "2/3", 0.2391]], "relaxed_in": "r²SCAN+rVV10", "starting_structure": "a calculated one from the Open Quantum Materials Database"}, "values": {"host_band_gap_eV": 1.22, "stable_charges": [0], "transition_levels": [], "formation_energy_with_fermi_level_at_valence_band_top_eV": {"0": 1.26, "-1": 2.67, "-2": 4.27}, "formation_energy_with_fermi_level_in_mid_gap_eV": 1.26, "growth_for_these_energies": {"favours_the_defect": "most", "chemical_potentials_from_elements_at_0_K_eV": {"O": -1.45, "S": -0.29}, "in_equilibrium_with": ["solid PtS from the Materials Project", "solid SO₃ from the Materials Project"]}}, "ground_state": {"method": "r²SCAN+rVV10", "program": "our DFT code", "energy_above_hull_meV_per_atom": 0, "magnetic_order": "none"}, "notes_on_the_results": {"notes": ["Aligned by the mean electrostatic potential, HSE06's valence-band top lies 0.21 eV below r²SCAN+rVV10's, and its conduction-band bottom 0.24 eV above r²SCAN+rVV10's, whose gap is 0.77 eV with the supercell's settings. These values leave out spin–orbit coupling, which widens the ground state's gap by 0.05 eV. Unless it is said below, a deep level stays put while those edges move, so its depth changes by that edge's shift.", "The defect is neutral at every Fermi level, with no level in the gap. No negative state was found to be stable in the gap (though the crossing (0/−1) lies only 0.19 eV inside the conduction band).", "At a charge of 0, it has 3 Pt at 2.17 Å, where S had 3 Pt at 2.39 Å, and lies 0.4 Å off the site.", "These numbers aren't settled, and are only for information. With the Fermi level at the valence-band top, the formation energy came out at 3.77 eV at a charge of +2.", "At a charge of −1 and −2, where it isn't stable, the last carriers may be the band's own, which only so small a cell holds near the defect. An electron that might trap itself beside it wasn't sought. Only the nearest neighbours are listed, so longer bonds may be left out.", "The remaining notes are on the crystal's structure and ground state.", "The crystal's relaxation began in space group C2/m with 3 atoms in the primitive cell, and ended within 0.03 Å of the higher symmetry of space group P-3m1.", "At its size, the gap in r²SCAN+rVV10 is typically 20 to 40% too narrow, by our tests, and can be under half the real one."], "on_the_method": {"known_error": "This sort of defect wasn't checked systematically, but donors' levels deeper than 0.1 eV were 0.4 eV from measured ones on average, and anion vacancies' 0.6 eV; formation energies were 0.5 eV off for Schottky and Frenkel pairs, nearly all in halides, and a like calculation of neutral oxygen vacancies was 0.8 eV off."}}, "run_times": {"this_property": ["Our DFT code, r²SCAN single point, 2 runs (3 atoms): 4 s (240 k-points) and 8 s (864 k-points) on 4 vCPUs.", "Our DFT code, r²SCAN single point with band energies, 3 runs (3 atoms, 450 k-points): from 4 s (bands at 47 k-points) to 7 s (bands at 232 k-points) on 4 vCPUs, summing to 15 s.", "Our DFT code, HSE06 single point with band energies (3 atoms, 288 k-points, bands at 3 k-points): 12 s on 16 vCPUs (AMD EPYC).", "Our DFT code, HSE06 single point (3 atoms, 288 k-points): 9 s on 16 vCPUs (Intel Xeon).", "Our DFT code, r²SCAN single point with band energies (3 atoms, 384 k-points, bands at 4 k-points): 4 s on 4 vCPUs (Intel Xeon).", "Our DFT code, r²SCAN DFPT Γ-point phonons, permittivity and Born charges with their ground state (3 atoms, 450 k-points, 1,323-point k-mesh for the density and further k-points of its own for the field's response): 48 s on 4 vCPUs (Intel Xeon).", "pydefect, finite-size charge corrections, 15 runs: 2 to 3 s each on 4 vCPUs (Intel Xeon), summing to 34 s.", "Its runs, timed or not, include those on the perfect crystal, and any on an element, but not those behind its hull of competing phases."]}}